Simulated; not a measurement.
{"material": "amorphous SiO₂/largely crystalline HfO₂ with an oxide layer of 50% Ce and 50% W", "family": "dipole layers between amorphous silica and largely crystalline hafnia", "design": {"dopant": "Ce", "codopant": "W", "share": 50}, "added_cations_1e14_per_cm2": {"Ce": 3.63, "W": 3.63}, "method": "Learned potentials made this structure. NEP89 quenched the two films, and PET-MAD relaxed them, and then, with every mass set to 25 u, melted the middle of the stack at 5000 K, held it at 3200 K for 4.5 ps, cooled it to 1400 K in 9 ps and then to 100 K, and relaxed it. r²SCAN at 500 eV (PAW, Γ point, dipole correction) then relaxed it for up to 12 steps, towards 0.12 eV/Å. Atoms tagged 0 stayed where the potentials put them, and those tagged 2 moved as one body. The undoped stacks' and crystalline oxides' values were calculated beforehand in the DFT code, with the same PAW files. A threshold shift is the vacuum step of a blank, which is the same stack with a layer of HfO₂, less this stack's.", "check_against_measurements": "This method missed its check: for six elements, differences between mean shifts were 0.32 V off, where 0.25 was allowed and predicting no change gives 0.44. That supports a large change's direction, and not its size. The other quantities are unchecked. No measured shift was compared for Ce. No measured shift was compared for W.", "limits": "There is no silicon channel, gate metal or fixed charge, and the layer was put at the interface by hand. The potentials have no explicit long-range electrostatics. PET-MAD's energies favour large dipoles more than r²SCAN's do, so it probably exaggerates differences between layers. The slab's free faces can set its gap. The melt's height is fixed by an assumed volume for each oxide, which the added thickness mostly repeats.", "note": "This is one small glass. Its step scatters from glass to glass by 0.6 to 1.2 V, depending on the layer, so only the mean of many is a prediction. A state's shares are as the DFT code divides it among the atoms, and another division would give other shares.", "zero_of_the_shifts": "The blank only adds HfO₂ to HfO₂, which should shift nothing, yet its vacuum step lies 0.26 ± 0.05 V from that of the stack with no layer, for an unknown cause. So the zero of these shifts is unsure by about that much, and those from the blank were mostly more negative than the measured ones.", "threshold_shift_of_all_cells_V": {"mean": -0.465, "standard_error": 0.059, "cells": 124, "mean_from_the_stack_with_no_layer": -0.196}, "r2SCAN": {"vacuum_step_hafnia_less_silica_eV": -1.645, "slab_gap_eV": 1.041, "highest_filled_state_shares": {"Si": 0.0, "O": 0.92, "Hf": 0.03, "W": 0.01, "Ce": 0.04}, "lowest_empty_state_shares": {"Si": 0.0, "O": 0.04, "Hf": 0.0, "W": 0.0, "Ce": 0.96}, "threshold_shift_V": -0.049, "largest_force_left_eV_per_angstrom": 0.096, "dopants": {"Ce": {"effective_coordination_number": 4.58, "oxygen_bond_angstrom": 2.208, "share_of_its_oxygens_on_Si": 0.32, "share_of_its_oxygens_on_Hf": 0.63}, "W": {"effective_coordination_number": 4.62, "oxygen_bond_angstrom": 1.847, "share_of_its_oxygens_on_Si": 0.24, "share_of_its_oxygens_on_Hf": 0.57}}, "Si_O_Si_bridges": 40, "oxygens_on_one_Si": 16, "O_O_bonds": 0}, "structure_from_the_learned_potentials": {"cell_angstrom": [10.5, 10.5, 30.0], "elements": "Si O O O O O Si O O O O O Si Si O Si O O O Si O O O Si O Si Si Si O O Si Si O Si Si Si O O O Si Si O Si O O Si O O O O O Si O Si O O O O Si O Si O Si O O O O O O O O O O O O O O O Hf Hf O O O O O Hf Hf Hf Hf O O O O O O O Hf O Hf Hf O Hf O Hf Hf O O O O O Hf O O O O O O Hf O O O Hf O O Hf Hf O Hf O O Hf O Hf Hf O Hf O O O O O O Hf Hf O O O O O O O O W O O W Ce Ce Ce O O W O W O O O Ce O O O O", "tags": "1101111100111111100001001000011101100010000010000010101010100010111001111112221212212121112122112122222122211121121221121211111222122122111222111111111111111111111111111111", "positions_angstrom": [[9.37, 1.269, 11.465], [9.897, 2.16, 12.712], [5.498, 1.942, 7.646], [5.209, 8.353, 11.792], [7.712, 1.587, 11.511], [3.716, 7.561, 9.878], [2.508, 6.646, 9.322], [3.102, 9.951, 16.136], [8.62, 5.064, 6.547], [3.021, 6.167, 7.853], [6.493, 7.744, 15.229], [7.406, 4.0, 10.585], [5.25, 7.673, 10.328], [6.776, 2.919, 11.578], [2.468, 4.642, 13.09], [8.692, 3.43, 17.672], [6.082, 6.274, 10.436], [2.45, 4.68, 5.644], [6.457, 4.384, 7.876], [3.416, 8.642, 6.108], [3.221, 0.674, 7.286], [8.29, 5.9, 9.062], [1.993, 8.897, 6.904], [6.089, 3.212, 6.824], [4.679, 3.244, 16.932], [8.752, 9.887, 7.169], [2.376, 6.126, 6.338], [6.188, 8.374, 7.659], [5.011, 3.895, 5.821], [3.818, 1.349, 9.684], [1.911, 4.403, 11.564], [3.814, 1.941, 11.185], [9.232, 0.253, 5.869], [7.561, 5.594, 10.467], [3.175, 3.839, 14.304], [0.744, 7.982, 7.43], [3.233, 3.182, 7.639], [9.786, 8.64, 7.341], [1.148, 7.505, 8.973], [7.53, 5.58, 7.663], [8.826, 3.444, 6.448], [0.48, 1.343, 7.487], [0.002, 1.269, 5.927], [3.533, 9.895, 5.077], [2.378, 5.447, 10.4], [3.462, 3.5, 6.04], [7.404, 2.807, 5.976], [4.726, 8.61, 7.041], [8.807, 0.345, 8.488], [3.287, 2.171, 5.133], [3.092, 2.234, 14.329], [3.953, 1.818, 8.188], [9.066, 6.978, 14.176], [2.821, 0.724, 5.68], [2.526, 2.94, 11.208], [9.991, 2.781, 5.52], [5.207, 2.788, 11.299], [9.069, 2.975, 7.99], [3.11, 3.366, 17.039], [6.768, 6.92, 7.241], [9.789, 1.638, 8.547], [0.836, 6.633, 6.5], [6.196, 4.829, 13.983], [7.237, 9.408, 6.995], [3.852, 0.752, 12.232], [10.095, 1.821, 10.112], [0.695, 7.019, 12.808], [3.229, 7.18, 5.427], [1.272, 0.677, 5.166], [9.987, 4.522, 14.178], [7.373, 0.44, 17.641], [6.077, 8.573, 9.259], [9.032, 5.348, 21.271], [8.744, 9.102, 21.243], [9.245, 1.78, 21.215], [10.082, 5.357, 24.874], [2.025, 5.363, 24.913], [7.593, 3.615, 23.105], [3.466, 0.286, 14.131], [0.877, 0.107, 24.493], [8.45, 8.868, 16.361], [10.119, 3.606, 22.916], [2.026, 8.856, 24.913], [1.358, 3.339, 20.717], [4.826, 5.369, 24.854], [6.442, 9.775, 16.075], [3.457, 8.861, 23.378], [5.16, 4.306, 20.893], [9.974, 3.581, 20.797], [3.558, 5.314, 21.229], [4.828, 1.868, 24.856], [0.695, 8.561, 20.761], [10.119, 7.109, 22.917], [4.868, 7.113, 22.896], [3.632, 1.645, 21.307], [8.152, 7.587, 19.282], [8.71, 5.364, 23.401], [6.693, 6.332, 17.528], [8.709, 1.864, 23.4], [0.877, 7.109, 24.495], [7.595, 7.116, 23.105], [6.118, 0.117, 24.488], [4.826, 8.866, 24.852], [10.391, 10.471, 20.728], [0.878, 3.608, 24.495], [2.339, 0.109, 23.095], [4.866, 3.612, 22.9], [5.191, 0.761, 16.363], [4.681, 3.076, 19.498], [4.316, 6.782, 18.931], [6.119, 3.616, 24.488], [7.253, 5.03, 15.142], [3.432, 8.931, 21.259], [7.266, 5.366, 24.917], [2.513, 8.697, 18.487], [2.341, 3.612, 23.098], [10.082, 8.865, 24.872], [4.725, 10.432, 20.754], [6.141, 8.791, 17.923], [2.028, 1.858, 24.912], [6.374, 0.772, 19.992], [6.119, 7.116, 24.485], [6.372, 5.706, 20.266], [3.978, 0.494, 18.884], [8.228, 6.667, 16.059], [5.703, 1.815, 18.004], [2.449, 1.897, 17.459], [3.458, 1.861, 23.381], [7.269, 1.868, 24.923], [7.591, 0.118, 23.106], [2.631, 2.347, 19.655], [7.266, 8.868, 24.918], [3.457, 5.364, 23.38], [7.492, 9.679, 19.347], [2.338, 7.112, 23.093], [8.709, 8.867, 23.399], [9.274, 2.28, 16.648], [8.954, 4.884, 16.976], [1.89, 9.759, 13.637], [4.866, 0.114, 22.899], [10.086, 1.858, 24.869], [10.117, 0.105, 22.914], [9.571, 7.232, 20.641], [9.296, 0.136, 16.794], [6.09, 6.239, 13.139], [8.511, 6.08, 11.691], [7.666, 8.783, 12.958], [6.899, 3.561, 13.109], [0.727, 10.285, 17.214], [0.553, 6.281, 19.536], [7.235, 3.124, 18.203], [10.071, 0.307, 14.874], [9.911, 5.804, 12.932], [9.868, 3.572, 18.793], [7.604, 0.727, 15.063], [2.426, 10.298, 17.723], [8.743, 2.333, 14.415], [0.62, 5.398, 17.475], [10.384, 9.206, 13.534], [5.201, 9.567, 14.181], [10.318, 6.93, 16.586], [6.158, 8.122, 13.401], [2.454, 4.174, 18.313], [6.067, 7.099, 19.008], [9.402, 10.334, 18.995], [1.472, 0.668, 19.67], [5.938, 8.649, 20.347], [2.505, 7.287, 20.297], [0.311, 4.63, 11.654], [4.703, 4.368, 14.319], [9.722, 10.23, 11.765], [2.459, 4.221, 15.767]]}, "structure_after_r2SCAN": {"cell_angstrom": [10.5, 10.5, 30.0], "elements": "Si O O O O O Si O O O O O Si Si O Si O O O Si O O O Si O Si Si Si O O Si Si O Si Si Si O O O Si Si O Si O O Si O O O O O Si O Si O O O O Si O Si O Si O O O O O O O O O O O O O O O Hf Hf O O O O O Hf Hf Hf Hf O O O O O O O Hf O Hf Hf O Hf O Hf Hf O O O O O Hf O O O O O O Hf O O O Hf O O Hf Hf O Hf O O Hf O Hf Hf O Hf O O O O O O Hf Hf O O O O O O O O W O O W Ce Ce Ce O O W O W O O O Ce O O O O", "tags": "1101111100111111100001001000011101100010000010000010101010100010111001111112221212212121112122112122222122211121121221121211111222122122111222111111111111111111111111111111", "positions_angstrom": [[9.452, 1.51, 11.579], [10.052, 2.515, 12.697], [5.498, 1.942, 7.646], [5.218, 8.563, 11.797], [7.8, 1.829, 11.757], [3.743, 7.678, 9.848], [2.551, 6.728, 9.308], [3.179, 10.373, 16.306], [8.62, 5.064, 6.547], [3.021, 6.167, 7.853], [6.552, 8.161, 15.282], [7.296, 4.119, 10.641], [5.258, 7.812, 10.359], [6.77, 3.094, 11.748], [2.564, 4.881, 13.12], [8.737, 3.893, 17.769], [6.074, 6.413, 10.533], [2.45, 4.68, 5.644], [6.457, 4.384, 7.876], [3.416, 8.642, 6.108], [3.221, 0.674, 7.286], [8.258, 5.924, 9.078], [1.993, 8.897, 6.904], [6.089, 3.212, 6.824], [4.712, 3.672, 17.052], [8.752, 9.887, 7.169], [2.376, 6.126, 6.338], [6.188, 8.374, 7.659], [5.011, 3.895, 5.821], [3.849, 1.494, 9.73], [1.974, 4.594, 11.62], [3.772, 2.047, 11.25], [9.232, 0.253, 5.869], [7.537, 5.704, 10.502], [3.252, 4.111, 14.365], [0.744, 7.982, 7.43], [3.233, 3.182, 7.639], [9.786, 8.64, 7.341], [1.163, 7.54, 8.974], [7.53, 5.58, 7.663], [8.826, 3.444, 6.448], [0.48, 1.343, 7.487], [0.002, 1.269, 5.927], [3.533, 9.895, 5.077], [2.46, 5.57, 10.423], [3.462, 3.5, 6.04], [7.404, 2.807, 5.976], [4.726, 8.61, 7.041], [8.807, 0.345, 8.488], [3.287, 2.171, 5.133], [3.157, 2.508, 14.387], [3.953, 1.818, 8.188], [9.04, 7.277, 14.181], [2.821, 0.724, 5.68], [2.538, 3.112, 11.271], [9.991, 2.781, 5.52], [5.213, 2.773, 11.567], [9.069, 2.975, 7.99], [3.145, 3.804, 17.133], [6.768, 6.92, 7.241], [9.789, 1.638, 8.547], [0.836, 6.633, 6.5], [6.247, 5.153, 14.08], [7.237, 9.408, 6.995], [3.6, 0.834, 12.267], [10.076, 1.856, 10.118], [0.667, 7.374, 12.856], [3.229, 7.18, 5.427], [1.272, 0.677, 5.166], [10.028, 4.861, 14.235], [7.447, 0.868, 17.729], [6.109, 8.636, 9.253], [9.106, 5.818, 21.389], [8.796, 9.571, 21.357], [9.323, 2.244, 21.332], [10.151, 5.824, 25.001], [2.094, 5.83, 25.04], [7.662, 4.082, 23.232], [3.417, 0.541, 14.222], [0.946, 0.574, 24.62], [8.583, 9.311, 16.341], [10.189, 4.074, 23.043], [2.095, 9.324, 25.04], [1.422, 3.874, 20.807], [4.896, 5.836, 24.982], [6.512, 10.212, 16.134], [3.527, 9.329, 23.505], [5.215, 4.765, 21.015], [10.037, 4.052, 20.92], [3.624, 5.79, 21.344], [4.897, 2.335, 24.983], [0.748, 9.022, 20.912], [10.188, 7.576, 23.044], [4.937, 7.581, 23.023], [3.674, 2.109, 21.427], [8.202, 8.034, 19.395], [8.779, 5.832, 23.528], [6.727, 6.77, 17.608], [8.779, 2.332, 23.527], [0.947, 7.577, 24.622], [7.664, 7.584, 23.232], [6.187, 0.584, 24.615], [4.896, 9.333, 24.979], [10.43, 10.94, 20.845], [0.948, 4.076, 24.622], [2.408, 0.576, 23.222], [4.936, 4.079, 23.027], [5.267, 1.176, 16.486], [4.709, 3.547, 19.624], [4.354, 7.278, 19.022], [6.189, 4.083, 24.615], [7.29, 5.394, 15.246], [3.489, 9.402, 21.386], [7.336, 5.834, 25.045], [2.523, 9.17, 18.66], [2.411, 4.079, 23.225], [10.152, 9.332, 24.999], [4.786, 10.902, 20.884], [6.259, 9.23, 17.996], [2.098, 2.325, 25.04], [6.43, 1.225, 20.099], [6.189, 7.584, 24.612], [6.408, 6.158, 20.348], [4.029, 0.956, 19.013], [8.25, 7.069, 16.089], [5.756, 2.257, 18.106], [2.479, 2.358, 17.608], [3.528, 2.328, 23.508], [7.339, 2.335, 25.05], [7.66, 0.585, 23.233], [2.675, 2.822, 19.785], [7.336, 9.335, 25.046], [3.527, 5.831, 23.507], [7.542, 10.129, 19.452], [2.408, 7.579, 23.22], [8.778, 9.334, 23.526], [9.303, 2.752, 16.73], [8.998, 5.361, 17.093], [1.848, 9.91, 13.968], [4.935, 0.582, 23.026], [10.156, 2.326, 24.996], [10.187, 0.572, 23.041], [9.616, 7.697, 20.752], [9.349, 0.602, 16.902], [6.103, 6.571, 13.262], [8.514, 6.216, 11.706], [7.633, 9.111, 12.963], [6.952, 3.894, 13.199], [0.788, 10.754, 17.308], [0.61, 6.784, 19.607], [7.282, 3.571, 18.299], [10.15, 0.819, 14.979], [9.937, 6.099, 12.943], [9.892, 4.031, 18.914], [7.666, 1.116, 15.136], [2.474, 10.763, 17.871], [8.902, 2.688, 14.437], [0.665, 5.872, 17.559], [10.327, 9.465, 13.826], [5.193, 9.927, 14.226], [10.384, 7.346, 16.55], [6.134, 8.463, 13.447], [2.48, 4.675, 18.363], [6.115, 7.548, 19.082], [9.464, 10.77, 19.102], [1.515, 1.14, 19.795], [5.971, 9.105, 20.416], [2.549, 7.756, 20.445], [0.389, 4.928, 11.734], [4.769, 4.651, 14.414], [9.784, 10.504, 12.041], [2.506, 4.545, 15.796]]}, "run_times": ["melt and quench of 2 cells with the learned potential PET-MAD, 64 runs (172 atoms): 3,196 to 5,453 s each on 4 vCPUs (AMD EPYC).", "r²SCAN relaxation, 128 runs (172 atoms): 432 to 8,788 s each on 16 vCPUs (AMD EPYC, Intel Xeon).", "HSE06 single point, 4 runs (172 atoms): 599 to 1,943 s each on 16 vCPUs (AMD EPYC, Intel Xeon)."]}